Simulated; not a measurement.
{"formula": "Lu2GeO5", "space_group": "P2_1/c", "property": "elastic stiffness", "method": {"name": "r²SCAN, from the stresses under strains of about 1% with the atoms relaxed, at 0 K", "program": "dft", "known_error": "In our tests of r²SCAN on semiconductors and insulators without moments, the bulk modulus was typically 6% from the measured one (167 crystals), and the shear modulus 4%, mostly too high (57)."}, "notes": ["The constants are the independent ones, in Voigt's notation, with x along a and y in the plane of a and b.", "The first three moduli are a polycrystal's, as Hill's means of Reuss's and Voigt's bounds, and they give the sound speeds and the Debye temperature. The hydrostatic bulk modulus is a single crystal's, in the limit of zero pressure. The minimum conductivity is Cahill's estimate of what vibrations alone would carry in the same solid fully disordered, at high temperature, and isn't the crystal's.", "An elastically stable crystal can still have unstable vibrations.", "The remaining notes are on the crystal's structure and ground state.", "The gap in r²SCAN is typically 20 to 30% too narrow, by our tests."], "values": {"bulk_modulus_GPa": 134, "shear_modulus_GPa": 59.3, "young_modulus_GPa": 155, "poisson_ratio": 0.31, "elastically_stable": true, "elastic_constants_GPa": {"C11": 230, "C12": 129, "C13": 46.2, "C22": 294, "C23": 102, "C33": 196, "C44": 73.9, "C55": 28.7, "C66": 78.8, "C15": 19.1, "C25": 1.4, "C35": -7.4, "C46": 0.7}, "density_g_per_cm3": 8.14, "hydrostatic_bulk_modulus_GPa": 127, "bulk_modulus_bounds_GPa": [127, 142], "shear_modulus_bounds_GPa": [52.8, 65.8], "universal_anisotropy_index": 1.3, "bulk_over_shear_modulus": 2.27, "young_moduli_along_x_y_z_GPa": [162, 189, 158], "linear_compressibilities_along_x_y_z_per_TPa": [3.33, 0.56, 3.99], "longitudinal_sound_speed_km_per_s": 5.12, "transverse_sound_speed_km_per_s": 2.7, "mean_sound_speed_km_per_s": 3.02, "debye_temperature_K": 384, "minimum_lattice_thermal_conductivity_W_per_m_K": 1.1}, "structure": {"cell": {"a": 9.167, "b": 6.793, "c": 6.652, "beta": 98.05}, "sites": [["Lu", "4e", 0.0324, 0.1193, 0.2262], ["Lu", "4e", 0.3478, 0.1433, 0.9744], ["Ge", "4e", 0.3002, 0.6039, -0.0203], ["O", "4e", 0.1073, 0.648, 0.969], ["O", "4e", 0.1049, 0.1196, 0.9115], ["O", "4e", 0.281, 0.0672, 0.2734], ["O", "4e", 0.3632, 0.0744, 0.6583], ["O", "4e", 0.404, 0.6835, 0.4853]], "relaxed_in": "r²SCAN", "starting_structure": "a calculated one from the Open Quantum Materials Database"}, "ground_state": {"method": "r²SCAN", "program": "dft", "energy_above_hull_meV_per_atom": 13, "magnetic_order": "none"}, "run_times": {"this_property": ["r²SCAN relaxation in a fixed cell for the elastic constants, 9 runs (32 atoms, 54 k-points): from 17 s (2 steps) to 61 s (5 steps) on 16 vCPUs (AMD EPYC), summing to 5.6 min."]}}